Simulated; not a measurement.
{"formula": "La2Bi2Ti3O12", "space_group": "Fmm2", "property": "Seebeck coefficient against doping and temperature", "of": {"carriers": "holes"}, "method": {"name": "Boltzmann equation at a constant relaxation time, on HSE06's bands with spin–orbit coupling, as our own script fitted them to its levels and r²SCAN's", "program": "The DFT code and BoltzTraP2 26.3.1", "known_error": "In our only tests with gaps over 1 eV in r²SCAN, on three oxides and TiCoSb, whose gaps reach 2.2 eV, it fell short of all 14 measured coefficients, typically by a third."}, "notes": ["BoltzTraP2 interpolated the bands from 197 k-points that symmetry leaves distinct, and misses further points near the edges by about 2 meV.", "Each mass is that of one parabolic band with as many holes and the same conductivity or Seebeck coefficient.", "The values without an axis are for grains of all orientations side by side.", "While one sign of carrier conducts, the coefficient depends on how the relaxation time changes with energy, and not on its length. The second set of values has scattering in proportion to the density of states, which in doped crystals missed measurements by more, nearly always falling short, and sometimes had the wrong sign.", "Doping only moves the Fermi level in the static crystal's bands, which is crude at 10²¹ per cm³. Phonon drag and polarons are left out, and whether the crystal can be so doped or so heated isn't calculated."], "caution": "Some of these results are doubtful; see the notes after them.", "structure": {"cell": {"a": 5.429, "b": 33.075, "c": 5.439}, "sites": [["La", "8c", 0, 0.0651, 0], ["Bi", "8c", 0, 0.2115, 0.0832], ["Ti", "4a", 0, 0, 0.4989], ["Ti", "8c", 0, 0.1274, 0.5019], ["O", "8b", 0.25, 0.25, 0.2968], ["O", "8c", 0, 0.0583, 0.4973], ["O", "8c", 0, 0.181, 0.4877], ["O", "8d", 0.2509, 0, 0.7464], ["O", "16e", 0.2497, 0.115, 0.2479]], "relaxed_in": "r²SCAN", "starting_structure": "a calculated one from the Alexandria database"}, "values": {"net_doping_per_cm3": [1e+18, 1e+19, 1e+20, 1e+21], "seebeck_coefficient_microvolt_per_K": {"300 K": [659, 461, 265, 84], "600 K": [735, 537, 339, 152], "900 K": [786, 587, 390, 199]}, "seebeck_coefficient_with_scattering_by_density_of_states_microvolt_per_K": {"300 K": [621, 424, 233, 58], "600 K": [691, 493, 295, 100], "900 K": [731, 533, 335, 140]}, "seebeck_coefficient_by_axis_microvolt_per_K": {"a": {"300 K": [658, 460, 264, 85], "600 K": [735, 537, 339, 152], "900 K": [785, 587, 389, 198]}, "b": {"300 K": [643, 445, 251, 73], "600 K": [732, 534, 338, 162], "900 K": [804, 606, 410, 227]}, "c": {"300 K": [662, 464, 268, 84], "600 K": [736, 537, 340, 151], "900 K": [785, 586, 389, 198]}}, "conductivity_over_relaxation_time_1e18_per_ohm_m_s": {"300 K": [0.015, 0.15, 1.5, 15], "600 K": [0.014, 0.14, 1.4, 13], "900 K": [0.012, 0.12, 1.1, 11]}, "conductivity_over_relaxation_time_by_axis_1e18_per_ohm_m_s": {"a": {"300 K": [0.023, 0.23, 2.3, 22], "600 K": [0.021, 0.21, 2.1, 19], "900 K": [0.018, 0.18, 1.8, 16]}, "b": {"300 K": [0.0018, 0.018, 0.17, 1.5], "600 K": [0.0015, 0.015, 0.15, 1.3], "900 K": [0.0013, 0.013, 0.13, 1.2]}, "c": {"300 K": [0.019, 0.19, 2.0, 20], "600 K": [0.018, 0.18, 1.8, 17], "900 K": [0.016, 0.16, 1.5, 14]}}, "fermi_level_below_the_valence_band_top_eV": {"300 K": [-0.13, -0.07, -0.01, 0.1], "600 K": [-0.32, -0.2, -0.08, 0.07], "900 K": [-0.53, -0.36, -0.18, 0.02]}, "conductivity_mass_in_electron_masses": {"300 K": [1.9, 1.9, 1.9, 1.9], "600 K": [2.1, 2.1, 2.1, 2.2], "900 K": [2.4, 2.4, 2.5, 2.7]}, "seebeck_mass_in_electron_masses": {"300 K": [3.6, 3.6, 3.6, 2.9], "600 K": [3.2, 3.2, 3.2, 3.1], "900 K": [3.2, 3.2, 3.2, 3.2]}, "highest_power_factor_over_relaxation_time_1e10_W_per_m_K2_s": {"300 K": 14, "600 K": 29, "900 K": 42}, "doping_at_that_power_factor_per_cm3": {"300 K": 4e+20, "600 K": 9e+20, "900 K": 1e+21}, "seebeck_coefficient_at_that_power_factor_microvolt_per_K": {"300 K": 158, "600 K": 160, "900 K": 199}, "gap_of_these_bands_eV": 3.49}, "ground_state": {"method": "r²SCAN", "program": "dft", "energy_above_hull_meV_per_atom": 0, "magnetic_order": "none"}, "notes_on_the_results": {"notes": ["The bands are r²SCAN's, corrected by a fit to HSE06's own levels at 62 k-points. Near the edges the fit misses a point that is left out of it by about 21 meV, on average.", "The bands have a gap of 3.49 eV, against a gap of 2.55 eV in r²SCAN with spin–orbit coupling. HSE06 places f bands only roughly, so these results would be unreliable if the narrow f bands of La lay near a band edge, which this calculation doesn't tell.", "Within 0.3 eV of their top, the valence bands have maxima at the zone-boundary point k = (0.5, 0.5, 0.5) (2 valleys), at the zone-boundary point k = (0.5, 0.5, 0.5) (2 valleys, 0.03 eV lower), at the zone-boundary point k = (0, 0, 1) (one valley, shared by 2 bands, 0.18 eV lower), at the zone-boundary point k = (1, 0, 0) (one valley, 0.22 eV lower) and further off at other points. Here k is in the reciprocal axes of the conventional cell. Near the valence band's top the fit misses one of HSE06's own levels by 32 meV, so a valley there may be only the fit's, and the holes' masses and coefficients may be well off. Near the conduction band's bottom the fit misses one of HSE06's own levels by 89 meV. Valleys with a barrier of under 15 meV between them count as one.", "The highest power factor is sought among the dopings of 10¹⁷ to 10²¹ per cm³ that give the coefficient the carriers' own sign, and leave the Fermi level within 0.5 eV of the gap. At 900 K it is still rising at one of those limits.", "The remaining notes are on the crystal's structure and ground state.", "Without spin–orbit coupling, a wide gap in r²SCAN of an oxide of Bi is typically within about 10% of the measured edge of absorption."]}, "run_times": {"this_property": ["r²SCAN+SOC single point with band energies, 7 runs (19 atoms, 49 k-points): from 20 s (bands at 8 k-points) to 85 s (bands at 78 k-points) on 16 vCPUs, summing to 5.3 min.", "Gaussian-process model of a hybrid's correction to the bands, 5 runs: 2 to 4 s each on 4 vCPUs (Intel Xeon), summing to 14 s.", "HSE06+SOC single point with band energies, 5 runs (19 atoms, 18 k-points, light settings): from 2.8 min to 5.5 min (both of those: bands at 12 k-points) on 16 vCPUs, summing to 19 min.", "BoltzTraP2, band interpolation and Boltzmann transport (19 atoms, 38 bands, 197 irreducible k-points): 11 s on 4 vCPUs (Intel Xeon).", "BoltzTraP2, band interpolation and search for valleys (19 atoms, 38 bands, 197 irreducible k-points): 6 s on 4 vCPUs (Intel Xeon).", "Together these used 6.4 vCPU-hours."]}}